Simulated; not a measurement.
{"material": "amorphous Hf₇₄Si₂₆ oxide", "family": "optical oxide films and glasses", "design": {"base": "Hf", "second": "Si", "second_percent": 26, "third": null, "third_percent": 0, "fourth": null, "fourth_percent": 0}, "nominal_atomic_percent": {"Hf": 24.67, "O": 66.67, "Si": 8.67}, "method": "The learned potential PET-MAD-S 1.6 cooled 6 melts of about 102 atoms (starting temperature 4300 to 4400 K) at 94 to 98 K/ps, with its pressure corrected to DFT's, to 45% of their starting temperature, and then to 300 K in a few ps. r²SCAN+rVV10 then relaxed each glass's atoms and volume at 0 K. Springs kept the hot anions from pairing. So fast a quench leaves more disorder than a real glass has, and the composition may really crystallise or unmix. VASP then calculated the cells in r²SCAN+rVV10 at one k-point, without spin. A cell counts as relaxed if no force is over 0.15 eV/Å. A learned potential proposes how the ions follow a strain or a field, and directions in which it slides are pinned. That can leave one cell's modulus a fifth too high. The moduli are Voigt's averages, an upper bound. Neighbours are counted within 1.32 times the cation's usual distance to its three nearest anions, and their means are over the cations. The mean bond length averages each kind of bond's median. The formation energy is from the elements' crystals and molecules, whose runs had their own cutoff and k-meshes, with no correction. The electrons' responses are plain r²SCAN's. The spectrum is of independent electrons on a finer mesh, with the empty bands raised by HSE06's shift. Tauc's line is fitted where α is 30,000 to 200,000 per cm, and no gap is given where it ends well below the cells' lowest transitions. The index is at 633 nm, from ε∞ in a finite field, with that spectrum's dispersion.", "check_against_measurements": {"summary": "Against measurements on dense films and bulk glasses of oxides and oxynitrides, this method's mean error, and its root-mean-square error in a change, were: density 1% low and 5% (45 cases); Young's modulus 18% low and 21% (29 cases); index 1% high and 3% (34 cases); dielectric constant κ 3% low and 37% (76 cases); Tauc gap 13% low and 23% (31 cases, and 1 with no value). Over amorphous materials of all sorts, they were 1% high and 2% for 50 bond lengths, and 1% high and 13% for 53 coordination numbers. No formation energy or thermal conductivity was compared.", "properties": {"density": {"bar": "met", "least_change_taken_as_resolved": "12%"}, "Young's modulus": {"bar": "missed, with an error in a change of 21% (23% among films), against a bar of 11% and 64% for predicting no change", "least_change_taken_as_resolved": "26%"}, "refractive index": {"bar": "missed, with an error in a change of 4.1% among films, against a bar of 3.5% and 19% for predicting no change", "least_change_taken_as_resolved": "7%"}, "dielectric constant κ": {"bar": "missed, with an error in a change of 37% (45% among films), against a bar of 15% and 90% for predicting no change", "least_change_taken_as_resolved": "57%"}, "Tauc gap": {"bar": "missed, with an error in a change of 23%, against a bar of 9% and 39% for predicting no change", "least_change_taken_as_resolved": "26%"}, "mean bond length": {"bar": "missed, with an error in a change of 2.7% among films, against a bar of 2% and 22% for predicting no change", "least_change_taken_as_resolved": "4%"}, "mean coordination number": {"bar": "missed, with an error in a change of 13% (15% among films), against a bar of 10% and 69% for predicting no change", "least_change_taken_as_resolved": "17%"}}}, "density_g_per_cm3": {"mean": 7.425, "standard_error": 0.115, "cells": 6}, "youngs_modulus_gpa": {"mean": 124.22, "standard_error": 5.915, "cells": 6}, "refractive_index": {"mean": 1.929, "standard_error": 0.019, "cells": 4}, "static_dielectric_constant": {"mean": 14.013, "standard_error": 0.877, "cells": 4}, "tauc_gap_ev": {"mean": 5.72, "standard_error": 0.036, "cells": 4}, "mean_coordination": {"mean": 5.719, "standard_error": 0.059, "cells": 6}, "mean_bond_length_angstrom": {"mean": 2.012, "standard_error": 0.004, "cells": 6}, "formation_energy_ev_per_atom": {"mean": -3.501, "standard_error": 0.01, "cells": 6}, "reuss_lower_bound_on_youngs_modulus_gpa": 117.196, "neighbours": {"Hf": {"O": {"number": 6.307, "median_distance_angstrom": 2.098}}, "O": {"Hf": {"number": 2.33, "median_distance_angstrom": 2.098}, "Si": {"number": 0.53, "median_distance_angstrom": 1.632}}, "Si": {"O": {"number": 4.057, "median_distance_angstrom": 1.632}}}, "spectrum": {"note": "Near and below the gap it includes the defect states that so fast a quench leaves.", "photon_energy_ev": [4.7, 5.2, 5.7, 6.2, 6.7, 7.2, 7.7, 8.2, 8.7], "epsilon_2": [0.0, 0.0, 0.028, 0.27, 0.985, 2.227, 3.336, 4.081, 4.242]}, "notes_on_the_results": {"remarks": ["HSE06's highest filled and lowest empty levels at Γ, which may be a defect's, lie 5.66, 5.34, 5.50, 5.32 eV apart in the cells. It puts the six levels on each side of the gap 1.13 eV further apart, on average, than r²SCAN does.", "Tauc's line is fitted to the cells' mean r²SCAN spectrum of independent electrons, raised by that much, where α is 30,000 to 200,000 cm⁻¹. α first reaches 10,000 cm⁻¹ at 5.90 eV and 100,000 cm⁻¹ at 6.60 eV.", "The cells' own indices are 1.936, 1.892, 1.978, 1.910, and those cells' mean density is 7.467 g/cm³."]}, "run_times": ["melt and quench on the learned potential PET-MAD-S 1.6, 6 runs (99 to 102 atoms): 3,770 to 7,107 s each on 4 vCPUs (AMD EPYC, Intel Xeon).", "r²SCAN+rVV10 relaxation in VASP, 6 runs (99 to 102 atoms): 357 to 834 s each on 16 vCPUs (AMD EPYC, Intel Xeon).", "r²SCAN response to a field in VASP, 4 runs (99 to 102 atoms): 1,188 to 1,568 s each on 16 vCPUs (AMD EPYC, Intel Xeon).", "r²SCAN+rVV10 force constants in VASP, 4 runs (99 to 102 atoms): 499 to 598 s each on 16 vCPUs (AMD EPYC, Intel Xeon).", "r²SCAN+rVV10 elastic constants in VASP, 6 runs (99 to 102 atoms): 722 to 1,341 s each on 16 vCPUs (AMD EPYC, Intel Xeon).", "HSE06 levels in VASP, 4 runs (99 to 102 atoms): 224 to 333 s each on 16 vCPUs (AMD EPYC, Intel Xeon).", "r²SCAN optical spectrum in VASP, 4 runs (99 to 102 atoms): 424 to 1,072 s each on 16 vCPUs (AMD EPYC, Intel Xeon)."]}